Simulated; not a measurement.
{"formula": "MnCoSb", "space_group": "F-43m", "property": "relaxed structure and formation energy", "method": {"name": "r²SCAN", "program": "dft", "known_error": "On magnetic metals in our tests, it missed measured formation enthalpies by 0.08 eV per atom and volumes by 2% on average. Its competing phases and elements may have used one too. Put on one zero, their energies agreed within 0.13 meV per atom in nine of ten, but about one magnetic run in fifty ended in another state."}, "notes": ["A learned potential took the relaxation's first steps, and DFT finished it. No distortion of lower symmetry was looked for, except any that an order of spins or orbitals brings, so the crystal may be unstable against one.", "The values with spin–orbit coupling rest on a further run, with no atom moved and the spins started along c. All the others leave it out.", "The hull is built from a list of measured and predicted phases of these elements, in the same method. Most of those were relaxed by a learned potential and then loosely by DFT, which in a few left the potential's cell as it was.", "In our tests the cohesive energies of 22 transition metals missed by 0.4 eV per atom on average, and a compound carries its elements' errors in proportion.", "The states at the Fermi level are averaged over about 0.1 eV.", "The relaxed crystal is itself among the listed phases, one from the Materials Project.", "r²SCAN puts the magnetic metals Cr, Fe and Co too low in energy beside many of their compounds, so one that has been made can seem unstable, most of all where that element is among its competing phases. In our tests, the formation energies of CoSb, Co₂P, Zr₂Co, HfCo₂, FeGe, FeSi and Cr₃Si lay about 0.1 to 0.2 eV per atom above measured ones, but those of Pt's alloys with Cr or Fe (CrPt₃, FePt, FePt₃ and Fe₃Pt) lay about as far below.", "r²SCAN can give a metal moments that are too large, or that the real one lacks, and can choose the wrong order.", "r²SCAN's large moments on Mn made several metals' volumes over 5% too large in our tests."], "values": {"formation_energy_eV_per_atom": -0.142, "energy_above_hull_meV_per_atom": 48, "cohesive_energy_eV_per_atom": 3.64, "band_gap_eV": 0.0, "states_at_fermi_level_per_eV_per_atom": 0.68, "unenhanced_sommerfeld_coefficient_mJ_per_K2_per_mol_of_atoms": 1.59, "density_g_per_cm3": 7.84, "volume_Å3_per_atom": 16.64, "magnetic_order": "ferrimagnetic", "kind_of_order_is_decided_in_this_method": true, "net_moment_μB_per_formula_unit": 3.12, "formation_energy_with_spin_orbit_eV_per_atom": -0.14, "band_gap_with_spin_orbit_eV": 0.0, "states_at_fermi_level_with_spin_orbit_per_eV_per_atom": 0.67, "dimensions_of_bonding": 3, "is_polar": false, "nearest_neighbours_Å": {"Co–Sb": 2.53, "Mn–Co": 2.53}, "neighbours": {"Mn": "4 Co at 2.53 Å and 6 Sb at 2.92 Å", "Co": "4 Mn at 2.53 Å and 4 Sb at 2.53 Å", "Sb": "4 Co at 2.53 Å and 6 Mn at 2.92 Å"}, "lowest_mixture_of_other_formulas": [{"formula": "Co2MnSb", "space_group": "Fm-3m", "share_of_atoms": 0.667, "formation_energy_eV_per_atom": -0.165, "structure_is_from": "the Materials Project"}, {"formula": "MnSb", "space_group": "P6_3/mmc", "share_of_atoms": 0.333, "formation_energy_eV_per_atom": -0.235, "structure_is_from": "the Materials Project"}], "energy_above_that_mixture_meV_per_atom": 46}, "measured": ["Measured: saturation moment per atom 1.33 μB (C1b).", "Measured: saturation moment per atom 1.4 μB (C1b)."], "structure": {"cell": {"a": 5.845}, "sites": [["Mn", "4a", 0, 0, 0], ["Co", "4c", 0.25, 0.25, 0.25], ["Sb", "4b", 0.5, 0.5, 0.5]], "relaxed_in": "r²SCAN", "before_relaxation": {"source": "a calculated one from the Materials Project", "space_group": "F-43m", "cell": {"a": 5.845}, "sites": [["Mn", "4a", 0, 0, 0], ["Co", "4c", 0.25, 0.25, 0.25], ["Sb", "4b", 0.5, 0.5, 0.5]]}}, "notes_on_the_results": {"notes": ["The formation energy is relative to antiferromagnetic δ-Mn (lower in r²SCAN than its usual form), ferromagnetic fcc Co (lower in r²SCAN than its usual form) and rhombohedral Sb.", "The crystal lies 48 meV per atom above another structure of this formula, one from the Materials Project in space group Fm-3m. That structure has a formation energy of −0.191 eV per atom and 16.5 Å³ per atom, and is listed with 24 atoms in its primitive cell. On its own mesh of k-points, that structure's gap is zero in r²SCAN (a full calculation may find another magnetic order, and a gap that differs by about 1 eV)."]}, "run_times": {"relaxation_and_ground_state": ["r²SCAN single point (3 atoms, 6×6×6 k-mesh, spin-polarised): 12 s on 4 vCPUs (Intel Xeon).", "r²SCAN single point (12 atoms, 256 k-points, spin-polarised, light settings): 35 s on 16 vCPUs (AMD EPYC).", "r²SCAN relaxation (3 atoms, 9×9×9 k-mesh, spin-polarised, 5 steps): 11 s on 4 vCPUs (Intel Xeon).", "r²SCAN relaxation, 4 runs (spin-polarised): from 9 s (6 atoms, 392 k-points, 5 steps) to 24 s (12 atoms, 200 k-points, 6 steps) on 16 vCPUs, summing to 55 s.", "r²SCAN single point, 9 runs (spin-polarised): from 7 s (3 atoms, 1,024 k-points, light settings) to 29 s (12 atoms, 256 k-points, light settings) on 4 vCPUs (AMD EPYC), summing to 2.6 min.", "r²SCAN single point, 2 runs (12 atoms, spin-polarised): 21 s (256 k-points, light settings) and 35 s (1,024 k-points) on 16 vCPUs (AMD EPYC).", "r²SCAN single point with band energies, 2 runs (3 atoms, 16×16×16 k-mesh, spin-polarised): 13 s (bands at 22 k-points) and 24 s (bands at 145 k-points) on 4 vCPUs (Intel Xeon).", "r²SCAN single point with density of states (3 atoms, 14×14×14 k-mesh, spin-polarised): 17 s on 4 vCPUs (Intel Xeon).", "r²SCAN+SOC single point with density of states (3 atoms, 14×14×14 k-mesh): 72 s on 16 vCPUs (Intel Xeon).", "Together these used 74 vCPU-minutes."]}}